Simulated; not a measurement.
{"material": "Nb₃Rh on N-terminated diamond(001)", "family": "contacts to diamond", "design": {"semiconductor": "diamond", "face": "(001)", "contact": "Nb3Rh", "termination": "N"}, "name": "Nb₃Rh on N-terminated diamond(001)", "semiconductor": "diamond", "semiconductor_face": "(001)", "contact": "Nb3Rh", "contact_structure": "relaxed from COD 1538197", "contact_space_group": "Pm-3n", "spin": "none, so any magnetic order is left out", "terminating_element": "N", "segregated_element": null, "method": "Periodic cells of alternating semiconductor and contact, each with two interfaces and its own orientation of the contact, which takes the strain. The learned potential PET-MAD chose each cell's endings and arrangement. Our DFT code then relaxed all but the semiconductor's middle in r²SCAN (PAW, 480 eV). A barrier joins r²SCAN's Fermi level to the bulk's HSE06 band edges through the electrostatic potential in that middle, with spin–orbit coupling in the valence edge. It and the interface energy are means of the cell's two interfaces. The interface energy is against the bulk semiconductor and the strained contact, whose strain energy is the learned potential's, at the chemical potentials given, which are in the middle of any range that is left free, and against the pure element for any added atoms. That with no reservoir has each cell at the potentials that favour it least, of those that the two crystals allow. A relaxation has settled once its forces are under 0.12 eV/Å and the next step promises under 0.03 eV, or once they are under 0.35 eV/Å and two steps have gained under 0.03 eV.", "check_against_measurements": {"summary": "This method failed its comparison with measurements on such contacts. Against published hole barriers of 38 contacts on bare or terminated diamond, it was 0.62 eV off (root mean square), and 0.31 eV too high on average. The difference between two contacts or terminations was 0.66 eV off, which ties with the 0.67 eV of predicting none. Compounds and interface energies are unchecked. That comparison came before terminated faces were made to keep their order, and a rerun of most of those cases was no better. The calculated gap is 5.30 eV, against a measured 5.47 (as quoted by Baumann and Nemanich, Journal of Applied Physics 83, 2072, 1998). So these values are this method's, and aren't known to be a real contact's.", "properties": {}}, "notes": ["every interface is clean and at 0 K; the search lets the outer 3 to 4 Å of each crystal mix, which for a reactive metal can take up most or all of the contact, as that may be only 11 Å thick", "the search is short and can miss the lowest arrangement, and the barriers have no image lowering or band bending", "the k-mesh is shifted to leave out the zone's centre, so states at a band's very edge aren't sampled; a negative barrier means that the Fermi level lies in the band, and its size is rough", "VASP supplied the band edges' small steps from the k-mesh to the true extrema, and the spin–orbit shift", "each face has one terminating atom for each of its outer atoms, and the search favoured arrangements that keep that layer on it under the contact"], "electron_barrier_eV": 3.26, "hole_barrier_eV": 2.03, "hse06_band_gap_eV": 5.3, "interface_energy_J_per_m2": 2.47, "interface_energy_with_no_reservoir_J_per_m2": 2.64, "values_are": "means over the cells", "cells_without_a_result": 0, "barrier_standard_error_eV": 0.14, "barrier_standard_error_is": "from the difference between a cell's two interfaces", "chemical_potentials_against_the_elements_eV": {"C": 0.0, "Nb": -0.21, "Rh": -0.63}, "cells": [{"contact_face": "(100)", "contact_strains_percent": [-2.2, -2.2], "area_angstrom2": 25.4, "formula": "C72N8Nb16Rh5", "electron_barrier_eV": 3.37, "hole_barrier_eV": 1.93, "interface_energy_J_per_m2": 2.4, "rough_electron_barriers_at_the_semiconductors_upper_and_lower_faces_from_the_field_in_its_middle_eV": [3.65, 3.09], "k_mesh": [6, 6, 1], "largest_force_eV_per_angstrom": 0.28, "relaxation_settled": true, "thickest_mixed_layer_angstrom": 0.0, "contact_atoms": 21, "contact_atoms_over_3.6_angstrom_from_the_semiconductors": 13, "structure_from_the_learned_potential": {"lattice_angstrom": [[5.035, 0.0, 0.0], [0.0, 5.035, 0.0], [-2.498, 1.046, 31.725]], "species": ["Nb", "Rh", "Nb", "Nb", "Nb", "N", "N", "N", "N", "C", "C", "C", "C", "C", "C", "C", "C", "C", "C", "C", "C", "C", "C", "C", "C", "C", "C", "C", "C", "C", "C", "C", "C", "C", "C", "C", "C", "C", "C", "C", "C", "C", "C", "C", "C", "C", "C", "C", "C", "C", "C", "C", "C", "C", "C", "C", "C", "C", "C", "C", "C", "C", "C", "C", "C", "C", "C", "C", "C", "C", "C", "C", "C", "C", "C", "C", "C", "C", "C", "C", "C", "N", "N", "N", "N", "Nb", "Nb", "Nb", "Rh", "Nb", "Rh", "Nb", "Nb", "Nb", "Nb", "Nb", "Rh", "Nb", "Rh", "Nb", "Nb"], "cartesian_positions_angstrom": [[5.033, 3.778, -11.636], [2.517, 3.778, -10.537], [1.268, 1.262, -9.877], [3.768, 1.261, -9.878], [0.001, 3.78, -9.084], [1.247, 2.472, -7.984], [3.788, 0.049, -7.982], [3.784, 2.473, -7.982], [1.254, 0.046, -7.98], [2.526, 5.028, -7.167], [2.515, 2.519, -7.169], [-0.004, 2.479, -7.095], [5.034, 0.041, -7.092], [2.525, 3.774, -6.257], [2.522, 1.257, -6.241], [-0.005, 3.773, -6.215], [5.031, 1.263, -6.193], [3.773, 3.777, -5.348], [1.263, 3.777, -5.348], [1.269, 1.26, -5.338], [3.768, 1.261, -5.341], [1.265, 5.034, -4.452], [3.771, 2.52, -4.449], [1.264, 2.52, -4.455], [3.77, 0.001, -4.449], [2.518, 2.518, -3.561], [2.518, 0.0, -3.561], [0.0, 2.518, -3.561], [0.0, 0.0, -3.561], [2.518, 3.777, -2.67], [2.518, 1.259, -2.67], [0.0, 3.777, -2.67], [0.0, 1.259, -2.67], [3.777, 1.259, -1.78], [3.777, 3.777, -1.78], [1.259, 1.259, -1.78], [1.259, 3.777, -1.78], [3.777, 2.518, -0.89], [3.777, 5.036, -0.89], [1.259, 2.518, -0.89], [1.259, 5.036, -0.89], [0.0, 0.0, 0.0], [0.0, 2.518, 0.0], [2.518, 0.0, 0.0], [2.518, 2.518, 0.0], [0.0, 1.259, 0.89], [0.0, 3.777, 0.89], [2.518, 1.259, 0.89], [2.518, 3.777, 0.89], [1.259, 3.777, 1.78], [1.259, 1.259, 1.78], [3.777, 3.777, 1.78], [3.777, 1.259, 1.78], [1.259, 0.0, 2.67], [1.259, 2.518, 2.67], [3.777, 0.0, 2.67], [3.777, 2.518, 2.67], [2.518, 2.518, 3.561], [2.518, 0.0, 3.561], [5.036, 2.518, 3.561], [5.036, 0.0, 3.561], [-0.007, 1.256, 4.45], [-0.007, 3.783, 4.452], [2.513, 3.773, 4.46], [2.514, 1.259, 4.462], [1.238, 1.258, 5.341], [1.244, 3.779, 5.342], [3.788, 1.25, 5.349], [3.781, 3.773, 5.345], [1.23, 0.005, 6.226], [1.249, 2.517, 6.236], [3.798, 2.516, 6.234], [3.776, 5.024, 6.24], [2.498, 0.014, 7.065], [2.552, 2.52, 7.088], [-0.006, 2.496, 7.183], [5.019, 5.009, 7.182], [2.448, 3.786, 7.875], [2.527, 1.292, 7.977], [0.004, 1.218, 8.051], [0.082, 3.736, 8.187], [1.383, 3.67, 8.745], [3.766, 1.262, 8.857], [1.298, 1.229, 8.868], [4.385, 3.736, 9.474], [2.667, 4.756, 9.801], [1.3, 2.312, 10.736], [3.82, 2.262, 10.888], [0.094, 4.748, 11.276], [2.52, 4.814, 12.419], [2.536, 2.299, 13.629], [0.024, 1.056, 13.668], [0.021, 3.566, 13.663], [2.534, 4.818, 14.957], [3.789, 2.305, 16.268], [1.279, 2.305, 16.274], [0.017, 4.824, 16.268], [2.534, 4.823, 17.573], [2.533, 2.308, 18.902], [0.014, 1.058, 18.868], [0.015, 3.556, 18.867]]}, "structure_relaxed_in_r2scan": {"lattice_angstrom": [[5.035, 0.0, 0.0], [0.0, 5.035, 0.0], [-2.448, 1.032, 31.717]], "species": ["Nb", "Rh", "Nb", "Nb", "Nb", "N", "N", "N", "N", "C", "C", "C", "C", "C", "C", "C", "C", "C", "C", "C", "C", "C", "C", "C", "C", "C", "C", "C", "C", "C", "C", "C", "C", "C", "C", "C", "C", "C", "C", "C", "C", "C", "C", "C", "C", "C", "C", "C", "C", "C", "C", "C", "C", "C", "C", "C", "C", "C", "C", "C", "C", "C", "C", "C", "C", "C", "C", "C", "C", "C", "C", "C", "C", "C", "C", "C", "C", "C", "C", "C", "C", "N", "N", "N", "N", "Nb", "Nb", "Nb", "Rh", "Nb", "Rh", "Nb", "Nb", "Nb", "Nb", "Nb", "Rh", "Nb", "Rh", "Nb", "Nb"], "cartesian_positions_angstrom": [[5.03, 3.776, -11.625], [2.51, 3.775, -10.499], [1.271, 1.256, -9.872], [3.752, 1.257, -9.872], [-0.007, 3.774, -9.126], [1.241, 2.486, -7.981], [3.779, 0.023, -7.98], [3.778, 2.489, -7.98], [1.243, 0.024, -7.982], [2.51, 5.025, -7.159], [2.509, 2.531, -7.16], [-0.007, 2.479, -7.089], [5.03, 0.033, -7.089], [2.521, 3.778, -6.251], [2.517, 1.261, -6.261], [-0.002, 3.774, -6.217], [5.039, 1.255, -6.2], [3.772, 3.777, -5.34], [1.265, 3.777, -5.35], [1.267, 1.259, -5.337], [3.77, 1.26, -5.341], [1.264, 5.031, -4.452], [3.771, 2.518, -4.45], [1.264, 2.523, -4.452], [3.771, 0.001, -4.451], [2.518, 2.518, -3.561], [2.518, 0.0, -3.561], [0.0, 2.518, -3.561], [0.0, 0.0, -3.561], [2.518, 3.777, -2.67], [2.518, 1.259, -2.67], [0.0, 3.777, -2.67], [0.0, 1.259, -2.67], [3.777, 1.259, -1.78], [3.777, 3.777, -1.78], [1.259, 1.259, -1.78], [1.259, 3.777, -1.78], [3.777, 2.518, -0.89], [3.777, 5.036, -0.89], [1.259, 2.518, -0.89], [1.259, 5.036, -0.89], [0.0, 0.0, 0.0], [0.0, 2.518, 0.0], [2.518, 0.0, 0.0], [2.518, 2.518, 0.0], [0.0, 1.259, 0.89], [0.0, 3.777, 0.89], [2.518, 1.259, 0.89], [2.518, 3.777, 0.89], [1.259, 3.777, 1.78], [1.259, 1.259, 1.78], [3.777, 3.777, 1.78], [3.777, 1.259, 1.78], [1.259, 0.0, 2.67], [1.259, 2.518, 2.67], [3.777, 0.0, 2.67], [3.777, 2.518, 2.67], [2.518, 2.518, 3.561], [2.518, 0.0, 3.561], [5.036, 2.518, 3.561], [5.036, 0.0, 3.561], [0.002, 1.262, 4.443], [0.006, 3.778, 4.445], [2.52, 3.773, 4.455], [2.52, 1.258, 4.456], [1.242, 1.261, 5.338], [1.251, 3.782, 5.341], [3.796, 1.255, 5.343], [3.795, 3.774, 5.34], [1.236, 0.008, 6.226], [1.255, 2.521, 6.232], [3.801, 2.515, 6.235], [3.784, 5.026, 6.238], [2.502, 0.024, 7.061], [2.551, 2.535, 7.081], [0.004, 2.497, 7.18], [5.026, 5.011, 7.186], [2.454, 3.798, 7.869], [2.533, 1.305, 7.958], [0.016, 1.218, 8.051], [0.09, 3.726, 8.173], [1.383, 3.684, 8.73], [3.765, 1.229, 8.854], [1.323, 1.219, 8.865], [4.386, 3.72, 9.449], [2.676, 4.707, 9.808], [1.333, 2.276, 10.764], [3.865, 2.238, 10.849], [0.103, 4.725, 11.328], [2.568, 4.818, 12.453], [2.596, 2.274, 13.646], [0.08, 1.023, 13.683], [0.076, 3.537, 13.679], [2.588, 4.79, 14.979], [3.848, 2.283, 16.298], [1.322, 2.29, 16.299], [0.067, 4.808, 16.288], [2.582, 4.806, 17.567], [2.583, 2.289, 18.916], [0.067, 1.029, 18.898], [0.062, 3.539, 18.906]]}}, {"contact_face": "(110)", "contact_strains_percent": [3.8, -2.2], "area_angstrom2": 38.0, "formula": "C132N12Nb24Rh6", "electron_barrier_eV": 3.16, "hole_barrier_eV": 2.14, "interface_energy_J_per_m2": 2.55, "k_mesh": [6, 4, 1], "largest_force_eV_per_angstrom": 0.195, "relaxation_settled": true, "thickest_mixed_layer_angstrom": 0.0, "contact_atoms": 30, "contact_atoms_over_3.6_angstrom_from_the_semiconductors": 22, "structure_from_the_learned_potential": {"lattice_angstrom": [[5.035, 0.0, 0.0], [0.0, 7.553, 0.0], [2.515, 2.519, 35.391]], "species": ["Rh", "Rh", "Nb", "Nb", "Nb", "Nb", "Nb", "Nb", "N", "N", "N", "N", "N", "N", "C", "C", "C", "C", "C", "C", "C", "C", "C", "C", "C", "C", "C", "C", "C", "C", "C", "C", "C", "C", "C", "C", "C", "C", "C", "C", "C", "C", "C", "C", "C", "C", "C", "C", "C", "C", "C", "C", "C", "C", "C", "C", "C", "C", "C", "C", "C", "C", "C", "C", "C", "C", "C", "C", "C", "C", "C", "C", "C", "C", "C", "C", "C", "C", "C", "C", "C", "C", "C", "C", "C", "C", "C", "C", "C", "C", "C", "C", "C", "C", "C", "C", "C", "C", "C", "C", "C", "C", "C", "C", "C", "C", "C", "C", "C", "C", "C", "C", "C", "C", "C", "C", "C", "C", "C", "C", "C", "C", "C", "C", "C", "C", "C", "C", "C", "C", "C", "C", "C", "C", "C", "C", "C", "C", "C", "C", "C", "C", "C", "C", "C", "C", "N", "N", "N", "N", "N", "N", "Nb", "Nb", "Nb", "Nb", "Nb", "Nb", "Rh", "Rh", "Nb", "Nb", "Nb", "Nb", "Nb", "Nb", "Rh", "Rh", "Nb", "Nb", "Nb", "Nb", "Nb", "Nb"], "cartesian_positions_angstrom": [[1.265, 6.861, -13.678], [3.78, 3.21, -13.68], [1.265, 2.177, -12.914], [3.785, 0.34, -12.912], [5.043, 5.037, -11.582], [2.526, 5.035, -11.58], [1.274, 0.169, -11.058], [3.787, 2.351, -11.056], [0.027, 6.289, -9.793], [2.553, 3.78, -9.79], [5.02, 3.783, -9.793], [2.495, 6.284, -9.786], [2.526, 1.261, -9.668], [0.004, 1.255, -9.678], [3.781, 6.31, -8.96], [1.269, 3.754, -8.964], [3.788, 3.799, -8.912], [1.258, 6.269, -8.914], [1.26, 1.288, -8.838], [3.787, 1.233, -8.834], [3.771, 5.041, -8.019], [1.268, 5.023, -8.029], [3.777, 7.529, -7.999], [1.264, 2.539, -7.996], [1.262, 7.538, -7.99], [3.779, 2.535, -7.978], [2.515, 5.039, -7.118], [5.042, 5.037, -7.138], [0.003, 7.547, -7.111], [2.521, 2.516, -7.107], [0.005, 2.519, -7.107], [2.516, 7.542, -7.108], [-0.0, 3.78, -6.235], [0.006, 1.256, -6.213], [2.522, 6.297, -6.222], [2.521, 3.771, -6.238], [0.008, 6.289, -6.23], [2.517, 1.254, -6.214], [3.774, 3.784, -5.346], [1.262, 1.267, -5.322], [1.265, 3.786, -5.353], [3.784, 6.284, -5.345], [3.78, 1.254, -5.33], [1.265, 6.287, -5.338], [3.778, 2.522, -4.452], [1.258, 5.031, -4.45], [3.776, 7.541, -4.45], [1.258, -0.003, -4.452], [3.778, 5.036, -4.448], [1.257, 2.536, -4.449], [2.518, 0.0, -3.561], [2.518, 2.518, -3.561], [2.518, 5.036, -3.561], [0.0, 0.0, -3.561], [0.0, 2.518, -3.561], [0.0, 5.036, -3.561], [2.518, 1.259, -2.67], [2.518, 3.777, -2.67], [2.518, 6.294, -2.67], [0.0, 1.259, -2.67], [0.0, 3.777, -2.67], [5.036, 6.294, -2.67], [3.777, 6.294, -1.78], [3.777, 1.259, -1.78], [3.777, 3.777, -1.78], [1.259, 6.294, -1.78], [1.259, 1.259, -1.78], [1.259, 3.777, -1.78], [3.777, 7.553, -0.89], [3.777, 2.518, -0.89], [3.777, 5.036, -0.89], [1.259, 7.553, -0.89], [1.259, 2.518, -0.89], [1.259, 5.036, -0.89], [0.0, 5.036, 0.0], [0.0, 0.0, 0.0], [0.0, 2.518, 0.0], [2.518, 5.036, 0.0], [2.518, 0.0, 0.0], [2.518, 2.518, 0.0], [0.0, 6.294, 0.89], [0.0, 1.259, 0.89], [0.0, 3.777, 0.89], [2.518, 6.294, 0.89], [2.518, 1.259, 0.89], [2.518, 3.777, 0.89], [1.259, 3.777, 1.78], [1.259, 6.294, 1.78], [1.259, 1.259, 1.78], [3.777, 3.777, 1.78], [3.777, 6.294, 1.78], [3.777, 1.259, 1.78], [1.259, 5.036, 2.67], [1.259, 7.553, 2.67], [1.259, 2.518, 2.67], [3.777, 5.036, 2.67], [3.777, 7.553, 2.67], [3.777, 2.518, 2.67], [2.518, 2.518, 3.561], [2.518, 5.036, 3.561], [2.518, 0.0, 3.561], [5.036, 2.518, 3.561], [5.036, 5.036, 3.561], [5.036, 0.0, 3.561], [2.513, 3.777, 4.446], [-0.007, 3.776, 4.449], [2.51, 1.257, 4.447], [-0.009, 6.294, 4.45], [-0.002, 1.261, 4.448], [2.516, 6.294, 4.453], [3.769, 3.775, 5.336], [3.771, 1.263, 5.333], [1.254, 3.78, 5.333], [1.253, 6.294, 5.336], [1.253, 1.262, 5.34], [3.774, 6.297, 5.348], [3.777, 2.52, 6.225], [3.774, 0.009, 6.228], [1.257, 7.553, 6.226], [1.255, 5.032, 6.227], [3.774, 5.029, 6.227], [1.254, 2.526, 6.228], [5.034, 7.556, 7.114], [2.515, 0.002, 7.117], [5.03, 2.53, 7.116], [2.519, 2.526, 7.111], [-0.001, 5.03, 7.118], [2.514, 5.03, 7.118], [2.517, 6.282, 7.999], [5.035, 1.273, 7.997], [2.519, 1.275, 7.998], [0.002, 6.283, 7.998], [0.003, 3.781, 8.025], [2.528, 3.778, 8.019], [3.777, 1.276, 8.87], [1.259, 6.291, 8.874], [3.776, 6.276, 8.885], [1.258, 1.288, 8.886], [3.781, 3.795, 8.92], [1.269, 3.77, 8.915], [1.262, 0.038, 9.726], [3.777, 7.528, 9.725], [1.26, 5.02, 9.797], [3.777, 2.543, 9.798], [3.778, 5.067, 9.852], [1.258, 2.5, 9.851], [5.035, 7.558, 10.56], [2.518, 0.006, 10.561], [2.491, 5.032, 10.678], [2.543, 2.529, 10.679], [0.028, 5.036, 10.679], [5.008, 2.524, 10.681], [3.781, 1.094, 11.95], [1.267, 6.471, 11.95], [2.516, 3.78, 12.473], [5.035, 3.782, 12.472], [1.261, 0.916, 13.814], [3.779, 6.64, 13.813], [1.26, 5.604, 14.577], [3.775, 1.953, 14.576], [3.774, 4.684, 15.418], [1.258, 2.874, 15.419], [0.002, 7.555, 16.353], [2.519, 7.551, 16.355], [3.776, 2.832, 17.235], [1.258, 4.726, 17.237], [3.778, 5.666, 18.143], [1.261, 1.891, 18.145], [3.778, 0.948, 19.051], [1.261, 6.608, 19.053], [0.003, 3.777, 19.939], [2.52, 3.775, 19.939], [3.777, 6.651, 20.871], [1.26, 0.907, 20.874]]}, "structure_relaxed_in_r2scan": {"lattice_angstrom": [[5.035, 0.0, 0.0], [0.0, 7.553, 0.0], [2.519, 2.517, 35.421]], "species": ["Rh", "Rh", "Nb", "Nb", "Nb", "Nb", "Nb", "Nb", "N", "N", "N", "N", "N", "N", "C", "C", "C", "C", "C", "C", "C", "C", "C", "C", "C", "C", "C", "C", "C", "C", "C", "C", "C", "C", "C", "C", "C", "C", "C", "C", "C", "C", "C", "C", "C", "C", "C", "C", "C", "C", "C", "C", "C", "C", "C", "C", "C", "C", "C", "C", "C", "C", "C", "C", "C", "C", "C", "C", "C", "C", "C", "C", "C", "C", "C", "C", "C", "C", "C", "C", "C", "C", "C", "C", "C", "C", "C", "C", "C", "C", "C", "C", "C", "C", "C", "C", "C", "C", "C", "C", "C", "C", "C", "C", "C", "C", "C", "C", "C", "C", "C", "C", "C", "C", "C", "C", "C", "C", "C", "C", "C", "C", "C", "C", "C", "C", "C", "C", "C", "C", "C", "C", "C", "C", "C", "C", "C", "C", "C", "C", "C", "C", "C", "C", "C", "C", "N", "N", "N", "N", "N", "N", "Nb", "Nb", "Nb", "Nb", "Nb", "Nb", "Rh", "Rh", "Nb", "Nb", "Nb", "Nb", "Nb", "Nb", "Rh", "Rh", "Nb", "Nb", "Nb", "Nb", "Nb", "Nb"], "cartesian_positions_angstrom": [[1.257, 6.87, -13.703], [3.775, 3.2, -13.702], [1.258, 2.167, -12.922], [3.775, 0.35, -12.922], [5.034, 5.036, -11.613], [2.516, 5.036, -11.612], [1.258, 0.122, -11.088], [3.775, 2.396, -11.088], [0.031, 6.298, -9.788], [2.548, 3.772, -9.788], [5.002, 3.772, -9.789], [2.485, 6.299, -9.788], [2.516, 1.259, -9.701], [-0.002, 1.259, -9.702], [3.776, 6.316, -8.957], [1.257, 3.75, -8.958], [3.775, 3.799, -8.905], [1.258, 6.273, -8.904], [1.257, 1.299, -8.862], [3.776, 1.22, -8.861], [3.774, 5.051, -8.031], [1.261, 5.019, -8.035], [3.776, 7.535, -8.004], [1.258, 2.535, -8.0], [1.258, 7.55, -7.998], [3.776, 2.524, -7.997], [2.516, 5.038, -7.134], [5.036, 5.037, -7.14], [-0.0, 7.541, -7.117], [2.518, 2.526, -7.114], [-0.002, 2.529, -7.114], [2.517, 7.544, -7.116], [-0.006, 3.786, -6.232], [0.0, 1.258, -6.234], [2.511, 6.292, -6.228], [2.523, 3.783, -6.23], [0.002, 6.287, -6.23], [2.515, 1.257, -6.228], [3.777, 3.78, -5.338], [1.256, 1.259, -5.34], [1.258, 3.779, -5.346], [3.775, 6.292, -5.342], [3.778, 1.26, -5.343], [1.256, 6.288, -5.337], [3.776, 2.517, -4.451], [1.259, 5.03, -4.45], [3.776, 7.554, -4.452], [1.259, -0.001, -4.451], [3.777, 5.038, -4.45], [1.259, 2.52, -4.452], [2.518, 0.0, -3.561], [2.518, 2.518, -3.561], [2.518, 5.036, -3.561], [0.0, 0.0, -3.561], [0.0, 2.518, -3.561], [0.0, 5.036, -3.561], [2.518, 1.259, -2.67], [2.518, 3.777, -2.67], [2.518, 6.294, -2.67], [0.0, 1.259, -2.67], [0.0, 3.777, -2.67], [5.036, 6.294, -2.67], [3.777, 6.294, -1.78], [3.777, 1.259, -1.78], [3.777, 3.777, -1.78], [1.259, 6.294, -1.78], [1.259, 1.259, -1.78], [1.259, 3.777, -1.78], [3.777, 7.553, -0.89], [3.777, 2.518, -0.89], [3.777, 5.036, -0.89], [1.259, 7.553, -0.89], [1.259, 2.518, -0.89], [1.259, 5.036, -0.89], [0.0, 5.036, 0.0], [0.0, 0.0, 0.0], [0.0, 2.518, 0.0], [2.518, 5.036, 0.0], [2.518, 0.0, 0.0], [2.518, 2.518, 0.0], [0.0, 6.294, 0.89], [0.0, 1.259, 0.89], [0.0, 3.777, 0.89], [2.518, 6.294, 0.89], [2.518, 1.259, 0.89], [2.518, 3.777, 0.89], [1.259, 3.777, 1.78], [1.259, 6.294, 1.78], [1.259, 1.259, 1.78], [3.777, 3.777, 1.78], [3.777, 6.294, 1.78], [3.777, 1.259, 1.78], [1.259, 5.036, 2.67], [1.259, 7.553, 2.67], [1.259, 2.518, 2.67], [3.777, 5.036, 2.67], [3.777, 7.553, 2.67], [3.777, 2.518, 2.67], [2.518, 2.518, 3.561], [2.518, 5.036, 3.561], [2.518, 0.0, 3.561], [5.036, 2.518, 3.561], [5.036, 5.036, 3.561], [5.036, 0.0, 3.561], [2.518, 3.777, 4.45], [-0.001, 3.777, 4.45], [2.516, 1.26, 4.452], [-0.004, 6.294, 4.451], [-0.001, 1.26, 4.452], [2.518, 6.294, 4.452], [3.776, 3.775, 5.341], [3.775, 1.259, 5.341], [1.259, 3.779, 5.338], [1.257, 6.292, 5.338], [1.258, 1.258, 5.344], [3.775, 6.294, 5.345], [3.776, 2.519, 6.23], [3.774, 0.002, 6.233], [1.256, 7.549, 6.23], [1.258, 5.033, 6.23], [3.776, 5.03, 6.233], [1.257, 2.524, 6.231], [5.034, 7.552, 7.122], [2.514, 0.0, 7.121], [5.032, 2.522, 7.122], [2.52, 2.522, 7.12], [0.003, 5.029, 7.122], [2.513, 5.029, 7.122], [2.515, 6.285, 8.006], [5.031, 1.267, 8.007], [2.521, 1.268, 8.007], [0.002, 6.283, 8.007], [0.0, 3.776, 8.027], [2.517, 3.774, 8.025], [3.776, 1.263, 8.893], [1.259, 6.288, 8.891], [3.776, 6.274, 8.891], [1.259, 1.276, 8.89], [3.776, 3.792, 8.922], [1.259, 3.758, 8.922], [1.259, 0.04, 9.751], [3.777, 7.511, 9.752], [1.259, 5.01, 9.796], [3.777, 2.542, 9.796], [3.778, 5.057, 9.848], [1.259, 2.492, 9.848], [5.036, 7.552, 10.592], [2.518, -0.001, 10.592], [2.487, 5.039, 10.679], [2.55, 2.512, 10.679], [0.032, 5.039, 10.679], [5.004, 2.512, 10.68], [3.777, 1.135, 11.979], [1.26, 6.416, 11.979], [2.518, 3.776, 12.503], [5.036, 3.776, 12.503], [1.259, 0.907, 13.813], [3.777, 6.644, 13.813], [1.259, 5.61, 14.593], [3.777, 1.941, 14.593], [3.776, 4.637, 15.421], [1.259, 2.914, 15.421], [-0.0, 7.552, 16.348], [2.518, 7.552, 16.348], [3.776, 2.832, 17.247], [1.258, 4.719, 17.247], [3.776, 5.664, 18.156], [1.258, 1.887, 18.156], [3.776, 0.942, 19.065], [1.258, 6.608, 19.065], [-0.0, 3.775, 19.964], [2.517, 3.776, 19.964], [3.776, 6.691, 20.892], [1.258, 0.86, 20.891]]}}], "notes_on_the_results": {"notes": ["the search could add or remove atoms at the chemical potentials given, as if from a reservoir, and the interface energy includes what that gained; had the two crystals been their only source, with pure elements left over, the same cells would give 2.64 J/m², or less if those elements reacted in turn"]}, "run_times": ["structure search with the learned potential PET-MAD, 2 runs (101 to 174 atoms): 959 to 1,762 s each on 16 vCPUs (AMD EPYC).", "r²SCAN relaxation in our DFT code, 2 runs (101 to 174 atoms): 245 to 432 s each on 16 vCPUs (AMD EPYC).", "r²SCAN single point in our DFT code, 2 runs (101 to 174 atoms): 206 to 716 s each on 16 vCPUs (AMD EPYC, Intel Xeon)."]}